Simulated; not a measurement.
{"material": "monolayer HfS₂ on Ti(10-11)", "family": "contacts to monolayer semiconductors", "design": {"channel": "HfS2", "contact": "Ti", "face": "(10-11)"}, "system": "monolayer HfS₂ on Ti(10-11)", "channel": "HfS₂", "contact": "Ti", "contact_structure": "hcp", "contact_face": "(10-11)", "method": "One unstrained sheet on a slab of the contact, relaxed in r²SCAN+rVV10 by our DFT code, with 0.1 eV of Gaussian smearing, from a structure that the learned potential PET-MAD had chosen and relaxed. The free sheet's HSE06 band edges, with spin–orbit shifts from r²SCAN in VASP, are placed by the electrostatic potential at the sheet's innermost atoms. The values are the cells' weighted mean.", "check_against_measurements": {"summary": "Against published spectra of 18 monolayers on clean conductors (such as those of Bruix et al.), hole barriers were 0.20 eV off (root mean square, and 0.64 at worst), and the change from one channel to another 0.13 eV off, while three monolayer transistors' electron barriers (Xing et al. and Liu et al.) were 0.16 to 0.63 eV under the calculated ones. The change from one contact to another is much less sure: in those spectra it was 0.23 eV off, no better than predicting no change (0.20), and in devices, mostly of thicker flakes that were calculated as one sheet, it was 0.34 eV off against 0.42, a gain that rests on one laboratory's series, with only 5 of 14 large calculated changes measured at half their size or more. One more measured contact gave no result, as its relaxation didn't settle. A later comparison, with one spectrum each of MoSSe, WSSe, PtTe₂, phosphorene, arsenene and PbI₂ (such as that of Sakano et al.), was worse: their hole barriers were 0.38 eV off (0.73 for phosphorene), and a change of channel 0.41 eV, against 0.73 for predicting none. Beyond those, only the dichalcogenides of Mo and W, PtSe₂, InSe and GaSe were compared. The other properties, the metallic compounds and most of the other contacts weren't.", "properties": {"electron barrier": {"bar": "missed, with an error of 0.23 eV in a change of contact in spectra, against 0.20 for predicting no change, though it met the bar in devices and, over all the spectra, for a change of channel", "least_change_taken_as_resolved": "0.45 eV"}, "hole barrier": {"bar": "missed, with an error of 0.23 eV in a change of contact in spectra, against 0.20 for predicting no change, though it met the bar in devices and, over all the spectra, for a change of channel", "least_change_taken_as_resolved": "0.45 eV"}}, "failed": {"a barrier's change between two contacts, against spectra": "an error in a change of 0.23 eV, against a bar of 0.40 and 0.20 for predicting no change, though it beat that against devices"}}, "limits": "This is an ideal, clean and static contact to an undoped sheet, unlike a metal that is evaporated straight onto one. The free sheet's edges are moved rigidly, which leaves out the contact's screening of the gap and the mixing of their states. Barriers read from transistors can be far lower. Only pure Fe, Co and Ni have spin, and no charge density wave is looked for. The sheet can shift one thin slab's work function by up to about 0.3 eV.", "caution": "Some of these results are doubtful; see the notes after them.", "definitions": "The electron barrier is the sheet's conduction edge less the Fermi level, and the hole barrier the Fermi level less its valence edge. The spacing is between the two facing planes of atoms. The work of separation parts the two without letting either relax.", "free_sheet": {"structure": "1T", "lattice_A": [3.633, 3.633], "ionisation_energy_eV": 6.946, "electron_affinity_eV": 4.893}, "values": {"electron_barrier_eV": 0.515, "hole_barrier_eV": 1.538, "work_function_of_slab_underside_eV": 4.136, "vacuum_level_change_on_adding_sheet_eV": 0.917, "rigid_work_of_separation_J_per_m2": 3.489, "spacing_between_outer_planes_A": 1.538}, "cells": [{"contact_thickness": "8 planes", "contact_strains": [0.0332, -0.023], "area_A2": 171.48, "weight": 0.5, "values": {"electron_barrier_eV": 0.5, "hole_barrier_eV": 1.554, "work_function_of_slab_underside_eV": 4.132, "vacuum_level_change_on_adding_sheet_eV": 0.909, "rigid_work_of_separation_J_per_m2": 3.45, "spacing_between_outer_planes_A": 1.544}, "largest_force_eV_per_A": 0.02, "structure_from_learned_potential": {"cell_A": [[-10.9, 0.0, 0.0], [5.45, -15.732, 0.0], [0.0, 0.0, 25.632]], "symbols": ["Hf", "S", "S", "Hf", "S", "S", "Hf", "S", "S", "Hf", "S", "S", "Hf", "S", "S", "Hf", "S", "S", "Hf", "S", "S", "Hf", "S", "S", "Hf", "S", "S", "Hf", "S", "S", "Hf", "S", "S", "Hf", "S", "S", "Hf", "S", "S", "Hf", "S", "S", "Hf", "S", "S", "Ti", "Ti", "Ti", "Ti", "Ti", "Ti", "Ti", "Ti", "Ti", "Ti", "Ti", "Ti", "Ti", "Ti", "Ti", "Ti", "Ti", "Ti", "Ti", "Ti", "Ti", "Ti", "Ti", "Ti", "Ti", "Ti", "Ti", "Ti", "Ti", "Ti", "Ti", "Ti", "Ti", "Ti", "Ti", "Ti", "Ti", "Ti", "Ti", "Ti", "Ti", "Ti", "Ti", "Ti", "Ti", "Ti", "Ti", "Ti", "Ti", "Ti", "Ti", "Ti", "Ti", "Ti", "Ti", "Ti", "Ti", "Ti", "Ti", "Ti", "Ti", "Ti", "Ti", "Ti", "Ti", "Ti", "Ti", "Ti", "Ti", "Ti", "Ti", "Ti", "Ti", "Ti", "Ti", "Ti", "Ti", "Ti", "Ti", "Ti", "Ti", "Ti", "Ti", "Ti", "Ti", "Ti", "Ti", "Ti"], "positions_A": [[-4.195, -27.297, 17.13], [-4.282, -25.199, 18.582], [-2.55, -26.242, 15.546], [-6.086, -24.14, 17.232], [-5.975, -21.9, 18.297], [-4.438, -23.162, 15.47], [-7.918, -20.973, 17.059], [-7.956, -18.822, 18.263], [-6.34, -19.93, 15.293], [-9.783, -17.939, 16.783], [-9.627, -15.782, 18.255], [-8.222, -16.636, 15.292], [-0.634, -27.219, 16.895], [-0.677, -25.163, 18.422], [1.336, -26.234, 15.412], [-2.528, -24.161, 17.084], [-2.586, -21.892, 18.216], [-0.986, -23.096, 15.486], [-4.234, -20.802, 16.579], [-4.471, -18.829, 18.178], [-2.238, -19.474, 15.451], [-6.266, -17.709, 16.664], [-6.195, -15.763, 18.317], [-4.244, -16.586, 15.354], [-7.817, -14.581, 16.779], [-7.824, -12.626, 18.4], [-5.841, -13.545, 15.32], [2.914, -27.186, 17.284], [2.845, -25.034, 18.493], [4.769, -26.282, 15.653], [0.982, -24.124, 16.829], [1.105, -22.037, 18.329], [3.098, -23.286, 15.499], [-0.662, -20.969, 16.896], [-0.652, -18.862, 18.358], [1.338, -20.262, 15.336], [-2.535, -17.674, 17.228], [-2.528, -15.593, 18.6], [-0.861, -16.49, 15.639], [-4.39, -14.618, 17.098], [-4.379, -12.541, 18.518], [-2.439, -13.509, 15.681], [-0.617, -14.563, 17.304], [-0.631, -12.464, 18.632], [1.069, -13.552, 15.411], [-5.064, -1.345, 13.724], [-0.822, 0.031, 14.204], [-5.73, -3.838, 13.852], [0.248, -2.62, 13.787], [-5.258, -6.523, 13.685], [0.141, -5.781, 13.755], [-6.14, -9.473, 14.375], [-0.53, -8.676, 14.016], [-5.034, -11.898, 13.606], [0.316, -11.804, 13.769], [-0.852, -14.47, 14.094], [-7.888, -1.54, 13.843], [-3.438, 0.626, 13.591], [-8.476, -4.419, 13.355], [-2.628, -2.881, 13.983], [-8.237, -7.221, 13.671], [-2.621, -5.857, 13.761], [2.247, -9.938, 13.288], [-3.41, -8.764, 13.637], [3.125, -12.596, 14.206], [-2.326, -11.598, 14.025], [-3.723, -14.483, 13.823], [-6.709, 0.0, 11.692], [4.19, -14.302, 11.692], [-6.709, -2.86, 11.692], [-1.259, -1.43, 11.692], [-6.709, -5.721, 11.692], [-1.259, -4.291, 11.692], [-6.709, -8.581, 11.692], [-1.259, -7.151, 11.692], [-6.709, -11.442, 11.692], [-1.259, -10.012, 11.692], [-1.259, -12.872, 11.692], [-9.644, 0.0, 11.292], [1.256, -14.302, 11.292], [-9.644, -2.86, 11.292], [-4.194, -1.43, 11.292], [1.256, -5.721, 11.292], [-4.194, -4.291, 11.292], [1.256, -8.581, 11.292], [-4.194, -7.151, 11.292], [1.256, -11.442, 11.292], [-4.194, -10.012, 11.292], [-4.194, -12.872, 11.292], [-2.519, -14.302, 9.41], [2.931, -12.872, 9.41], [-7.968, -1.43, 9.41], [-2.519, 0.0, 9.41], [-7.968, -4.291, 9.41], [-2.519, -2.86, 9.41], [-7.968, -7.151, 9.41], [-2.519, -5.721, 9.41], [2.931, -10.012, 9.41], [-2.519, -8.581, 9.41], [-2.519, -11.442, 9.41], [-5.453, -14.302, 9.037], [-0.004, -12.872, 9.037], [-0.004, -1.43, 9.037], [-5.453, 0.0, 9.037], [-0.004, -4.291, 9.037], [-5.453, -2.86, 9.037], [-0.004, -7.151, 9.037], [-5.453, -5.721, 9.037], [-0.004, -10.012, 9.037], [-5.453, -8.581, 9.037], [-5.453, -11.442, 9.037], [-3.778, -12.872, 7.324], [1.672, -11.442, 7.324], [-9.228, 0.0, 7.324], [1.672, -14.302, 7.324], [-9.228, -2.86, 7.324], [-3.778, -1.43, 7.324], [1.672, -5.721, 7.324], [-3.778, -4.291, 7.324], [1.672, -8.581, 7.324], [-3.778, -7.151, 7.324], [-3.778, -10.012, 7.324], [4.187, -12.872, 7.0], [-1.263, -11.442, 7.0], [-1.263, 0.0, 7.0], [-1.263, -14.302, 7.0], [-1.263, -2.86, 7.0], [-6.713, -1.43, 7.0], [-1.263, -5.721, 7.0], [-6.713, -4.291, 7.0], [-1.263, -8.581, 7.0], [-6.713, -7.151, 7.0], [-6.713, -10.012, 7.0]]}, "structure_after_dft": {"cell_A": [[-10.9, 0.0, 0.0], [5.45, -15.732, 0.0], [0.0, 0.0, 25.632]], "symbols": ["Hf", "S", "S", "Hf", "S", "S", "Hf", "S", "S", "Hf", "S", "S", "Hf", "S", "S", "Hf", "S", "S", "Hf", "S", "S", "Hf", "S", "S", "Hf", "S", "S", "Hf", "S", "S", "Hf", "S", "S", "Hf", "S", "S", "Hf", "S", "S", "Hf", "S", "S", "Hf", "S", "S", "Ti", "Ti", "Ti", "Ti", "Ti", "Ti", "Ti", "Ti", "Ti", "Ti", "Ti", "Ti", "Ti", "Ti", "Ti", "Ti", "Ti", "Ti", "Ti", "Ti", "Ti", "Ti", "Ti", "Ti", "Ti", "Ti", "Ti", "Ti", "Ti", "Ti", "Ti", "Ti", "Ti", "Ti", "Ti", "Ti", "Ti", "Ti", "Ti", "Ti", "Ti", "Ti", "Ti", "Ti", "Ti", "Ti", "Ti", "Ti", "Ti", "Ti", "Ti", "Ti", "Ti", "Ti", "Ti", "Ti", "Ti", "Ti", "Ti", "Ti", "Ti", "Ti", "Ti", "Ti", "Ti", "Ti", "Ti", "Ti", "Ti", "Ti", "Ti", "Ti", "Ti", "Ti", "Ti", "Ti", "Ti", "Ti", "Ti", "Ti", "Ti", "Ti", "Ti", "Ti", "Ti", "Ti", "Ti", "Ti"], "positions_A": [[-4.072, -27.283, 17.056], [-4.249, -25.181, 18.557], [-2.464, -26.191, 15.544], [-6.035, -24.065, 17.245], [-5.95, -21.842, 18.264], [-4.374, -23.182, 15.472], [-7.843, -20.85, 16.995], [-7.89, -18.771, 18.262], [-6.325, -19.902, 15.183], [-9.707, -17.92, 16.738], [-9.555, -15.747, 18.248], [-8.078, -16.614, 15.311], [-0.596, -27.21, 16.861], [-0.57, -25.132, 18.394], [1.382, -26.217, 15.402], [-2.456, -24.171, 17.109], [-2.551, -21.851, 18.126], [-0.951, -23.103, 15.494], [-4.233, -20.753, 16.499], [-4.4, -18.826, 18.192], [-2.21, -19.383, 15.409], [-6.154, -17.72, 16.655], [-6.119, -15.748, 18.306], [-4.175, -16.552, 15.349], [-7.746, -14.549, 16.772], [-7.771, -12.624, 18.398], [-5.785, -13.526, 15.311], [2.941, -27.161, 17.265], [2.903, -24.999, 18.449], [4.843, -26.245, 15.637], [1.058, -24.068, 16.764], [1.164, -21.97, 18.209], [3.198, -23.27, 15.455], [-0.635, -20.919, 16.783], [-0.592, -18.849, 18.3], [1.399, -20.159, 15.303], [-2.503, -17.67, 17.224], [-2.445, -15.556, 18.528], [-0.78, -16.456, 15.642], [-4.35, -14.577, 17.092], [-4.321, -12.51, 18.526], [-2.391, -13.474, 15.665], [-0.498, -14.523, 17.28], [-0.571, -12.41, 18.55], [1.133, -13.546, 15.373], [-5.081, -1.308, 13.693], [-0.728, 0.097, 14.157], [-5.695, -3.831, 13.83], [0.376, -2.606, 13.836], [-5.245, -6.557, 13.678], [0.203, -5.829, 13.775], [-6.091, -9.446, 14.347], [-0.493, -8.669, 13.99], [-5.022, -11.874, 13.635], [0.366, -11.749, 13.741], [-0.792, -14.445, 14.134], [-7.805, -1.531, 13.891], [-3.342, 0.574, 13.577], [-8.463, -4.446, 13.388], [-2.624, -2.827, 14.002], [-8.182, -7.19, 13.713], [-2.634, -5.82, 13.783], [2.333, -9.945, 13.303], [-3.38, -8.741, 13.666], [3.166, -12.566, 14.219], [-2.285, -11.582, 14.057], [-3.665, -14.485, 13.855], [-6.709, 0.0, 11.679], [4.19, -14.302, 11.679], [-6.709, -2.86, 11.679], [-1.259, -1.43, 11.679], [-6.709, -5.721, 11.679], [-1.259, -4.291, 11.679], [-6.709, -8.581, 11.679], [-1.259, -7.151, 11.679], [-6.709, -11.442, 11.679], [-1.259, -10.012, 11.679], [-1.259, -12.872, 11.679], [-9.644, 0.0, 11.298], [1.256, -14.302, 11.298], [-9.644, -2.86, 11.298], [-4.194, -1.43, 11.298], [1.256, -5.721, 11.298], [-4.194, -4.291, 11.298], [1.256, -8.581, 11.298], [-4.194, -7.151, 11.298], [1.256, -11.442, 11.298], [-4.194, -10.012, 11.298], [-4.194, -12.872, 11.298], [-2.519, -14.302, 9.412], [2.931, -12.872, 9.412], [-7.968, -1.43, 9.412], [-2.519, 0.0, 9.412], [-7.968, -4.291, 9.412], [-2.519, -2.86, 9.412], [-7.968, -7.151, 9.412], [-2.519, -5.721, 9.412], [2.931, -10.012, 9.412], [-2.519, -8.581, 9.412], [-2.519, -11.442, 9.412], [-5.453, -14.302, 9.103], [-0.004, -12.872, 9.103], [-0.004, -1.43, 9.103], [-5.453, 0.0, 9.103], [-0.004, -4.291, 9.103], [-5.453, -2.86, 9.103], [-0.004, -7.151, 9.103], [-5.453, -5.721, 9.103], [-0.004, -10.012, 9.103], [-5.453, -8.581, 9.103], [-5.453, -11.442, 9.103], [-3.778, -12.872, 7.327], [1.672, -11.442, 7.327], [-9.228, 0.0, 7.327], [1.672, -14.302, 7.327], [-9.228, -2.86, 7.327], [-3.778, -1.43, 7.327], [1.672, -5.721, 7.327], [-3.778, -4.291, 7.327], [1.672, -8.581, 7.327], [-3.778, -7.151, 7.327], [-3.778, -10.012, 7.327], [4.187, -12.872, 7.018], [-1.263, -11.442, 7.018], [-1.263, 0.0, 7.018], [-1.263, -14.302, 7.018], [-1.263, -2.86, 7.018], [-6.713, -1.43, 7.018], [-1.263, -5.721, 7.018], [-6.713, -4.291, 7.018], [-1.263, -8.581, 7.018], [-6.713, -7.151, 7.018], [-6.713, -10.012, 7.018]]}}, {"contact_thickness": "10 planes", "contact_strains": [0.0332, -0.023], "area_A2": 171.48, "weight": 0.5, "values": {"electron_barrier_eV": 0.53, "hole_barrier_eV": 1.523, "work_function_of_slab_underside_eV": 4.14, "vacuum_level_change_on_adding_sheet_eV": 0.924, "rigid_work_of_separation_J_per_m2": 3.529, "spacing_between_outer_planes_A": 1.533}, "largest_force_eV_per_A": 0.014, "structure_from_learned_potential": {"cell_A": [[-10.9, 0.0, 0.0], [5.45, -15.732, 0.0], [0.0, 0.0, 27.86]], "symbols": ["Hf", "S", "S", "Hf", "S", "S", "Hf", "S", "S", "Hf", "S", "S", "Hf", "S", "S", "Hf", "S", "S", "Hf", "S", "S", "Hf", "S", "S", "Hf", "S", "S", "Hf", "S", "S", "Hf", "S", "S", "Hf", "S", "S", "Hf", "S", "S", "Hf", "S", "S", "Hf", "S", "S", "Ti", "Ti", "Ti", "Ti", "Ti", "Ti", "Ti", "Ti", "Ti", "Ti", "Ti", "Ti", "Ti", "Ti", "Ti", "Ti", "Ti", "Ti", "Ti", "Ti", "Ti", "Ti", "Ti", "Ti", "Ti", "Ti", "Ti", "Ti", "Ti", "Ti", "Ti", "Ti", "Ti", "Ti", "Ti", "Ti", "Ti", "Ti", "Ti", "Ti", "Ti", "Ti", "Ti", "Ti", "Ti", "Ti", "Ti", "Ti", "Ti", "Ti", "Ti", "Ti", "Ti", "Ti", "Ti", "Ti", "Ti", "Ti", "Ti", "Ti", "Ti", "Ti", "Ti", "Ti", "Ti", "Ti", "Ti", "Ti", "Ti", "Ti", "Ti", "Ti", "Ti", "Ti", "Ti", "Ti", "Ti", "Ti", "Ti", "Ti", "Ti", "Ti", "Ti", "Ti", "Ti", "Ti", "Ti", "Ti", "Ti", "Ti", "Ti", "Ti", "Ti", "Ti", "Ti", "Ti", "Ti", "Ti", "Ti", "Ti", "Ti", "Ti", "Ti", "Ti", "Ti", "Ti", "Ti", "Ti", "Ti", "Ti"], "positions_A": [[-3.884, -19.09, 19.328], [-3.82, -16.988, 20.698], [-2.367, -18.0, 17.597], [-5.73, -15.908, 19.541], [-5.799, -13.8, 20.86], [-4.069, -14.995, 17.67], [-7.666, -12.809, 19.47], [-7.778, -10.592, 20.561], [-5.844, -11.968, 17.836], [-9.535, -9.607, 18.851], [-9.234, -7.52, 20.25], [-7.392, -8.764, 17.431], [-0.357, -18.973, 18.947], [-0.38, -17.063, 20.62], [1.655, -17.845, 17.654], [-2.043, -15.897, 19.082], [-2.073, -13.912, 20.674], [-0.103, -14.853, 17.639], [-3.92, -12.948, 19.339], [-4.099, -10.802, 20.766], [-2.275, -11.863, 17.802], [-5.833, -9.666, 19.312], [-5.748, -7.476, 20.457], [-4.126, -8.88, 17.67], [-7.389, -6.423, 18.802], [-7.452, -4.476, 20.448], [-5.395, -5.213, 17.349], [3.301, -19.037, 19.489], [3.269, -16.952, 20.858], [5.059, -17.904, 17.934], [1.408, -15.935, 19.378], [1.396, -13.837, 20.76], [3.359, -14.919, 17.894], [-0.344, -12.809, 19.149], [-0.247, -10.685, 20.578], [1.61, -11.857, 17.595], [-2.246, -9.819, 19.428], [-2.137, -7.522, 20.474], [-0.812, -8.759, 17.725], [-3.934, -6.583, 18.943], [-4.056, -4.472, 20.449], [-2.002, -5.186, 17.693], [-0.235, -6.602, 19.003], [-0.272, -4.529, 20.601], [1.563, -5.256, 17.518], [-5.96, -1.159, 16.433], [-0.484, -0.262, 16.296], [-4.725, -3.37, 15.768], [0.933, -3.156, 16.186], [-5.603, -7.336, 16.247], [-0.284, -5.612, 15.991], [-5.623, -10.227, 16.133], [0.221, -8.278, 15.754], [-4.875, -13.314, 16.002], [-0.472, -10.905, 16.561], [0.644, -13.313, 15.837], [-8.617, -0.863, 15.825], [-3.297, -0.201, 16.001], [-7.376, -4.285, 16.294], [-1.963, -3.018, 16.25], [-8.414, -7.025, 15.936], [-3.238, -5.739, 15.713], [2.315, -10.169, 15.82], [-2.689, -8.54, 15.841], [3.372, -13.018, 16.263], [-3.028, -11.386, 15.542], [-2.08, -13.994, 16.519], [-6.709, 0.0, 13.904], [4.19, -14.302, 13.904], [-6.709, -2.86, 13.904], [-1.259, -1.43, 13.904], [-6.709, -5.721, 13.904], [-1.259, -4.291, 13.904], [-6.709, -8.581, 13.904], [-1.259, -7.151, 13.904], [-6.709, -11.442, 13.904], [-1.259, -10.012, 13.904], [-1.259, -12.872, 13.904], [-9.644, 0.0, 13.498], [1.256, -14.302, 13.498], [-9.644, -2.86, 13.498], [-4.194, -1.43, 13.498], [1.256, -5.721, 13.498], [-4.194, -4.291, 13.498], [1.256, -8.581, 13.498], [-4.194, -7.151, 13.498], [1.256, -11.442, 13.498], [-4.194, -10.012, 13.498], [-4.194, -12.872, 13.498], [-2.519, -14.302, 11.65], [2.931, -12.872, 11.65], [-7.968, -1.43, 11.65], [-2.519, 0.0, 11.65], [-7.968, -4.291, 11.65], [-2.519, -2.86, 11.65], [-7.968, -7.151, 11.65], [-2.519, -5.721, 11.65], [2.931, -10.012, 11.65], [-2.519, -8.581, 11.65], [-2.519, -11.442, 11.65], [-5.453, -14.302, 11.315], [-0.004, -12.872, 11.315], [-0.004, -1.43, 11.315], [-5.453, 0.0, 11.315], [-0.004, -4.291, 11.315], [-5.453, -2.86, 11.315], [-0.004, -7.151, 11.315], [-5.453, -5.721, 11.315], [-0.004, -10.012, 11.315], [-5.453, -8.581, 11.315], [-5.453, -11.442, 11.315], [-3.778, -12.872, 9.412], [1.672, -11.442, 9.412], [-9.228, 0.0, 9.412], [1.672, -14.302, 9.412], [-9.228, -2.86, 9.412], [-3.778, -1.43, 9.412], [1.672, -5.721, 9.412], [-3.778, -4.291, 9.412], [1.672, -8.581, 9.412], [-3.778, -7.151, 9.412], [-3.778, -10.012, 9.412], [4.187, -12.872, 9.019], [-1.263, -11.442, 9.019], [-1.263, 0.0, 9.019], [-1.263, -14.302, 9.019], [-1.263, -2.86, 9.019], [-6.713, -1.43, 9.019], [-1.263, -5.721, 9.019], [-6.713, -4.291, 9.019], [-1.263, -8.581, 9.019], [-6.713, -7.151, 9.019], [-6.713, -10.012, 9.019], [-5.037, -11.442, 7.318], [0.413, -10.012, 7.318], [-5.037, -14.302, 7.318], [0.413, -12.872, 7.318], [0.413, -1.43, 7.318], [-5.037, 0.0, 7.318], [0.413, -4.291, 7.318], [-5.037, -2.86, 7.318], [0.413, -7.151, 7.318], [-5.037, -5.721, 7.318], [-5.037, -8.581, 7.318], [2.928, -11.442, 7.0], [-2.522, -10.012, 7.0], [2.928, -14.302, 7.0], [-2.522, -12.872, 7.0], [-2.522, -1.43, 7.0], [-7.972, 0.0, 7.0], [-2.522, -4.291, 7.0], [-7.972, -2.86, 7.0], [-2.522, -7.151, 7.0], [-7.972, -5.721, 7.0], [2.928, -8.581, 7.0]]}, "structure_after_dft": {"cell_A": [[-10.9, 0.0, 0.0], [5.45, -15.732, 0.0], [0.0, 0.0, 27.86]], "symbols": ["Hf", "S", "S", "Hf", "S", "S", "Hf", "S", "S", "Hf", "S", "S", "Hf", "S", "S", "Hf", "S", "S", "Hf", "S", "S", "Hf", "S", "S", "Hf", "S", "S", "Hf", "S", "S", "Hf", "S", "S", "Hf", "S", "S", "Hf", "S", "S", "Hf", "S", "S", "Hf", "S", "S", "Ti", "Ti", "Ti", "Ti", "Ti", "Ti", "Ti", "Ti", "Ti", "Ti", "Ti", "Ti", "Ti", "Ti", "Ti", "Ti", "Ti", "Ti", "Ti", "Ti", "Ti", "Ti", "Ti", "Ti", "Ti", "Ti", "Ti", "Ti", "Ti", "Ti", "Ti", "Ti", "Ti", "Ti", "Ti", "Ti", "Ti", "Ti", "Ti", "Ti", "Ti", "Ti", "Ti", "Ti", "Ti", "Ti", "Ti", "Ti", "Ti", "Ti", "Ti", "Ti", "Ti", "Ti", "Ti", "Ti", "Ti", "Ti", "Ti", "Ti", "Ti", "Ti", "Ti", "Ti", "Ti", "Ti", "Ti", "Ti", "Ti", "Ti", "Ti", "Ti", "Ti", "Ti", "Ti", "Ti", "Ti", "Ti", "Ti", "Ti", "Ti", "Ti", "Ti", "Ti", "Ti", "Ti", "Ti", "Ti", "Ti", "Ti", "Ti", "Ti", "Ti", "Ti", "Ti", "Ti", "Ti", "Ti", "Ti", "Ti", "Ti", "Ti", "Ti", "Ti", "Ti", "Ti", "Ti", "Ti", "Ti", "Ti"], "positions_A": [[-3.886, -19.127, 19.293], [-3.843, -16.997, 20.659], [-2.375, -17.981, 17.574], [-5.695, -15.885, 19.498], [-5.829, -13.771, 20.77], [-4.072, -15.001, 17.637], [-7.712, -12.754, 19.435], [-7.766, -10.563, 20.526], [-5.851, -11.943, 17.807], [-9.496, -9.542, 18.785], [-9.26, -7.502, 20.271], [-7.354, -8.723, 17.415], [-0.378, -18.954, 18.926], [-0.377, -17.051, 20.607], [1.627, -17.812, 17.602], [-2.052, -15.887, 19.072], [-2.089, -13.911, 20.651], [-0.208, -14.781, 17.659], [-3.889, -12.951, 19.263], [-4.146, -10.786, 20.719], [-2.27, -11.781, 17.823], [-5.86, -9.538, 19.325], [-5.748, -7.402, 20.476], [-4.126, -8.873, 17.665], [-7.446, -6.417, 18.803], [-7.46, -4.442, 20.449], [-5.452, -5.202, 17.357], [3.293, -19.022, 19.473], [3.247, -16.897, 20.746], [5.031, -17.874, 17.899], [1.327, -15.888, 19.294], [1.402, -13.817, 20.735], [3.328, -14.896, 17.83], [-0.349, -12.757, 19.135], [-0.208, -10.647, 20.584], [1.604, -11.821, 17.568], [-2.223, -9.817, 19.507], [-2.119, -7.475, 20.387], [-0.826, -8.808, 17.748], [-3.952, -6.545, 18.907], [-4.061, -4.431, 20.43], [-2.023, -5.141, 17.669], [-0.151, -6.622, 18.856], [-0.285, -4.539, 20.512], [1.588, -5.222, 17.464], [-5.913, -1.063, 16.457], [-0.47, -0.263, 16.301], [-4.758, -3.379, 15.776], [0.926, -3.099, 16.203], [-5.565, -7.285, 16.207], [-0.285, -5.581, 15.962], [-5.616, -10.215, 16.124], [0.202, -8.252, 15.796], [-4.857, -13.265, 16.012], [-0.476, -10.884, 16.554], [0.612, -13.309, 15.876], [-8.564, -0.87, 15.778], [-3.226, -0.225, 15.918], [-7.386, -4.25, 16.28], [-2.002, -3.015, 16.252], [-8.451, -7.045, 16.043], [-3.19, -5.757, 15.684], [2.312, -10.16, 15.819], [-2.697, -8.514, 15.816], [3.364, -12.988, 16.248], [-3.003, -11.371, 15.53], [-2.125, -13.927, 16.507], [-6.709, 0.0, 13.892], [4.19, -14.302, 13.892], [-6.709, -2.86, 13.892], [-1.259, -1.43, 13.892], [-6.709, -5.721, 13.892], [-1.259, -4.291, 13.892], [-6.709, -8.581, 13.892], [-1.259, -7.151, 13.892], [-6.709, -11.442, 13.892], [-1.259, -10.012, 13.892], [-1.259, -12.872, 13.892], [-9.644, 0.0, 13.507], [1.256, -14.302, 13.507], [-9.644, -2.86, 13.507], [-4.194, -1.43, 13.507], [1.256, -5.721, 13.507], [-4.194, -4.291, 13.507], [1.256, -8.581, 13.507], [-4.194, -7.151, 13.507], [1.256, -11.442, 13.507], [-4.194, -10.012, 13.507], [-4.194, -12.872, 13.507], [-2.519, -14.302, 11.64], [2.931, -12.872, 11.64], [-7.968, -1.43, 11.64], [-2.519, 0.0, 11.64], [-7.968, -4.291, 11.64], [-2.519, -2.86, 11.64], [-7.968, -7.151, 11.64], [-2.519, -5.721, 11.64], [2.931, -10.012, 11.64], [-2.519, -8.581, 11.64], [-2.519, -11.442, 11.64], [-5.453, -14.302, 11.331], [-0.004, -12.872, 11.331], [-0.004, -1.43, 11.331], [-5.453, 0.0, 11.331], [-0.004, -4.291, 11.331], [-5.453, -2.86, 11.331], [-0.004, -7.151, 11.331], [-5.453, -5.721, 11.331], [-0.004, -10.012, 11.331], [-5.453, -8.581, 11.331], [-5.453, -11.442, 11.331], [-3.778, -12.872, 9.419], [1.672, -11.442, 9.419], [-9.228, 0.0, 9.419], [1.672, -14.302, 9.419], [-9.228, -2.86, 9.419], [-3.778, -1.43, 9.419], [1.672, -5.721, 9.419], [-3.778, -4.291, 9.419], [1.672, -8.581, 9.419], [-3.778, -7.151, 9.419], [-3.778, -10.012, 9.419], [4.187, -12.872, 9.099], [-1.263, -11.442, 9.099], [-1.263, 0.0, 9.099], [-1.263, -14.302, 9.099], [-1.263, -2.86, 9.099], [-6.713, -1.43, 9.099], [-1.263, -5.721, 9.099], [-6.713, -4.291, 9.099], [-1.263, -8.581, 9.099], [-6.713, -7.151, 9.099], [-6.713, -10.012, 9.099], [-5.037, -11.442, 7.324], [0.413, -10.012, 7.324], [-5.037, -14.302, 7.324], [0.413, -12.872, 7.324], [0.413, -1.43, 7.324], [-5.037, 0.0, 7.324], [0.413, -4.291, 7.324], [-5.037, -2.86, 7.324], [0.413, -7.151, 7.324], [-5.037, -5.721, 7.324], [-5.037, -8.581, 7.324], [2.928, -11.442, 7.012], [-2.522, -10.012, 7.012], [2.928, -14.302, 7.012], [-2.522, -12.872, 7.012], [-2.522, -1.43, 7.012], [-7.972, 0.0, 7.012], [-2.522, -4.291, 7.012], [-7.972, -2.86, 7.012], [-2.522, -7.151, 7.012], [-7.972, -5.721, 7.012], [2.928, -8.581, 7.012]]}}], "notes_on_the_results": {"notes": ["in the first cell, the contact's top atoms have rearranged, by up to 0.97 Å over the learned potential's relaxation and DFT's, while the slab's underside was held flat, so the barriers and the step in the vacuum level include any change that this makes in the contact", "in the second cell, the contact's top atoms have rearranged, by up to 1.00 Å over the learned potential's relaxation and DFT's, while the slab's underside was held flat, so the barriers and the step in the vacuum level include any change that this makes in the contact", "in the second cell, the atoms of the sheet's lowest plane differ in height by 0.5 Å, so the barriers are means over unlike places", "a bond in the sheet has changed by over 10%, so the barriers only say where the free sheet's edges would lie"]}, "run_times": ["starting structure from the learned potential PET-MAD, 2 runs (133 to 155 atoms): 166 to 269 s each on 16 vCPUs (AMD EPYC).", "r²SCAN+rVV10 relaxation in our DFT code, 2 runs (133 to 155 atoms): 931 to 985 s each on 60 vCPUs (AMD EPYC).", "r²SCAN+rVV10 single point in our DFT code, 2 runs (133 to 155 atoms): 248 to 393 s each on 60 vCPUs (AMD EPYC).", "r²SCAN+rVV10 single points on the whole and its two parts in our DFT code, 2 runs (133 to 155 atoms): 578 to 614 s each on 60 vCPUs (AMD EPYC)."]}